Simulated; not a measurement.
{"material": "Dy on H-terminated diamond(111)", "family": "contacts to diamond", "design": {"semiconductor": "diamond", "face": "(111)", "contact": "Dy", "termination": "H"}, "name": "Dy on H-terminated diamond(111)", "semiconductor": "diamond", "semiconductor_face": "(111)", "contact": "Dy", "contact_structure": "hcp", "contact_space_group": "P6_3/mmc", "spin": "none, so any magnetic order is left out", "terminating_element": "H", "segregated_element": null, "method": "Periodic cells of alternating semiconductor and contact, each with two interfaces and its own orientation of the contact, which takes the strain. The learned potential PET-MAD chose each cell's endings and arrangement. Our DFT code then relaxed all but the semiconductor's middle in r²SCAN (PAW, 480 eV). That build's own runs of the bulk crystals set its energies and levels against tables of the crystals' lattices, energies of formation and HSE06 band edges. Those tables and the comparison with measurements were made beforehand, with older builds of our DFT code. A barrier joins r²SCAN's Fermi level to the bulk's HSE06 band edges through the electrostatic potential in that middle, with spin–orbit coupling in the valence edge. It and the interface energy are means of the cell's two interfaces. The interface energy is against the bulk semiconductor and the strained contact, whose strain energy is r²SCAN's, at the chemical potentials given, which are in the middle of any range that is left free, and against the pure element for any added atoms. What any stress in that crystal adds to their difference is taken out. The comparison with measurements doesn't test that strain energy. The interface energy with no reservoir has each cell at the potentials that favour it least, of those that the two crystals allow. A relaxation has settled once its forces are under 0.12 eV/Å and the next step promises under 0.03 eV, or once they are under 0.35 eV/Å and two steps have gained under 0.03 eV.", "check_against_measurements": {"summary": "This method failed its comparison with measurements on such contacts. Against published hole barriers of 38 contacts on bare or terminated diamond, it was 0.62 eV off (root mean square), and 0.31 eV too high on average. The difference between two contacts or terminations was 0.66 eV off, which ties with the 0.67 eV of predicting none. Compounds and interface energies are unchecked. That comparison came before terminated faces were made to keep their order, and a rerun of most of those cases was no better. The calculated gap is 5.30 eV, against a measured 5.47 (as quoted by Baumann and Nemanich, Journal of Applied Physics 83, 2072, 1998). So these values are this method's, and aren't known to be a real contact's.", "properties": {}}, "notes": ["the 4f electrons of Dy are held in the core, as for a trivalent atom", "every interface is clean and at 0 K; the search lets the outer 3 to 4 Å of each crystal mix, which for a reactive metal can take up most or all of the contact, as that may be only 11 Å thick", "the search is short and can miss the lowest arrangement, and the barriers have no image lowering or band bending", "the k-mesh is shifted to leave out the zone's centre, so states at a band's very edge aren't sampled; a negative barrier means that the Fermi level lies in the band, and its size is rough", "VASP supplied the band edges' small steps from the k-mesh to the true extrema, and the spin–orbit shift", "the learned potential was given Y in place of Dy", "each face has one terminating atom for each of its outer atoms, and the search favoured arrangements that keep that layer on it under the contact"], "electron_barrier_eV": 3.57, "hole_barrier_eV": 1.72, "hse06_band_gap_eV": 5.3, "interface_energy_J_per_m2": 0.03, "interface_energy_with_no_reservoir_J_per_m2": 0.03, "values_are": "means over the cells", "cells_without_a_result": 0, "barrier_standard_error_eV": 0.1, "barrier_standard_error_is": "from the 0.14 eV by which such a contact's cells usually scatter", "chemical_potentials_against_the_elements_eV": {"C": 0.0, "Dy": 0.0}, "cells": [{"contact_face": "(0001)", "contact_strains_percent": [4.0, 4.0], "area_angstrom2": 49.4, "formula": "C180H18Dy24", "electron_barrier_eV": 3.59, "hole_barrier_eV": 1.71, "interface_energy_J_per_m2": 0.04, "k_mesh": [4, 4, 1], "largest_force_eV_per_angstrom": 0.252, "relaxation_settled": true, "thickest_mixed_layer_angstrom": 0.0, "contact_atoms": 24, "contact_atoms_over_3.6_angstrom_from_the_semiconductors": 24, "structure_from_the_learned_potential": {"lattice_angstrom": [[7.553, 0.0, 0.0], [-3.777, 6.541, 0.0], [-1.307, -2.563, 40.757]], "species": ["Dy", "Dy", "Dy", "Dy", "Dy", "Dy", "Dy", "Dy", "H", "H", "H", "H", "H", "H", "H", "H", "H", "C", "C", "C", "C", "C", "C", "C", "C", "C", "C", "C", "C", "C", "C", "C", "C", "C", "C", "C", "C", "C", "C", "C", "C", "C", "C", "C", "C", "C", "C", "C", "C", "C", "C", "C", "C", "C", "C", "C", "C", "C", "C", "C", "C", "C", "C", "C", "C", "C", "C", "C", "C", "C", "C", "C", "C", "C", "C", "C", "C", "C", "C", "C", "C", "C", "C", "C", "C", "C", "C", "C", "C", "C", "C", "C", "C", "C", "C", "C", "C", "C", "C", "C", "C", "C", "C", "C", "C", "C", "C", "C", "C", "C", "C", "C", "C", "C", "C", "C", "C", "C", "C", "C", "C", "C", "C", "C", "C", "C", "C", "C", "C", "C", "C", "C", "C", "C", "C", "C", "C", "C", "C", "C", "C", "C", "C", "C", "C", "C", "C", "C", "C", "C", "C", "C", "C", "C", "C", "C", "C", "C", "C", "C", "C", "C", "C", "C", "C", "C", "C", "C", "C", "C", "C", "C", "C", "C", "C", "C", "C", "C", "C", "C", "C", "C", "C", "C", "C", "C", "C", "C", "C", "C", "C", "C", "C", "C", "C", "C", "C", "H", "H", "H", "H", "H", "H", "H", "H", "H", "Dy", "Dy", "Dy", "Dy", "Dy", "Dy", "Dy", "Dy", "Dy", "Dy", "Dy", "Dy", "Dy", "Dy", "Dy", "Dy"], "cartesian_positions_angstrom": [[1.63, 0.556, -17.16], [-0.26, 3.826, -17.154], [5.406, 0.559, -17.154], [3.518, 3.826, -17.158], [-0.255, 6.004, -14.461], [1.63, 2.727, -14.48], [3.524, 6.009, -14.481], [5.408, 2.734, -14.461], [5.045, -0.001, -11.615], [2.514, 0.012, -11.619], [3.79, 2.183, -11.616], [-1.242, 2.175, -11.616], [7.555, 0.0, -11.61], [2.522, 4.359, -11.613], [0.001, 4.362, -11.611], [1.263, 2.168, -11.607], [-2.52, 4.365, -11.615], [5.04, -0.003, -10.505], [3.779, 2.18, -10.506], [2.521, -0.001, -10.508], [6.301, 2.178, -10.504], [2.519, 4.361, -10.503], [7.556, 0.001, -10.497], [0.005, 4.358, -10.502], [-2.516, 4.36, -10.505], [1.258, 2.18, -10.494], [0.001, 2.907, -10.02], [2.519, 2.907, -10.027], [6.297, 0.726, -10.025], [1.263, 0.725, -10.029], [3.781, 0.725, -10.026], [5.042, 2.904, -10.028], [3.779, 5.088, -10.026], [-1.254, 5.086, -10.025], [1.261, 5.086, -10.022], [2.519, 2.905, -8.479], [3.782, 0.726, -8.478], [0.004, 2.909, -8.474], [1.261, 0.728, -8.48], [6.295, 0.723, -8.477], [3.776, 5.087, -8.475], [-1.253, 5.086, -8.476], [1.259, 5.088, -8.477], [5.037, 2.905, -8.475], [-2.513, 5.814, -7.962], [5.037, 1.451, -7.965], [3.777, 3.631, -7.96], [2.514, 5.812, -7.962], [0.004, 5.816, -7.97], [2.523, 1.45, -7.968], [0.001, 1.454, -7.967], [1.264, 3.636, -7.965], [-1.257, 3.633, -7.966], [-2.512, 5.814, -6.418], [0.0, 5.815, -6.428], [5.033, 1.454, -6.423], [2.519, 5.809, -6.422], [2.523, 1.454, -6.426], [3.776, 3.634, -6.418], [1.262, 3.638, -6.421], [0.001, 1.452, -6.421], [-1.259, 3.633, -6.422], [5.039, -0.002, -5.912], [3.778, 2.182, -5.907], [0.001, 4.362, -5.908], [1.264, 2.182, -5.914], [6.293, 2.178, -5.902], [-1.254, 6.543, -5.907], [-2.518, 4.359, -5.907], [2.521, 4.36, -5.908], [3.776, 6.536, -5.907], [5.036, 0.001, -4.369], [0.001, 4.359, -4.368], [3.782, 2.181, -4.368], [2.523, -0.0, -4.369], [2.52, 4.361, -4.372], [6.293, 2.18, -4.364], [5.035, 4.354, -4.369], [7.551, 0.0, -4.368], [1.258, 2.182, -4.372], [5.037, 2.907, -3.852], [3.78, 5.087, -3.858], [6.296, 0.728, -3.854], [-0.002, 2.906, -3.852], [-1.262, 5.086, -3.858], [1.261, 0.724, -3.857], [2.521, 2.907, -3.855], [1.261, 5.085, -3.854], [3.776, 0.729, -3.853], [5.036, 2.907, -2.313], [3.777, 5.088, -2.313], [6.294, 0.727, -2.313], [0.0, 2.907, -2.313], [-1.259, 5.088, -2.313], [1.259, 0.727, -2.313], [2.518, 2.907, -2.313], [1.259, 5.088, -2.313], [3.777, 0.727, -2.313], [-1.259, 3.634, -1.799], [-2.518, 5.814, -1.799], [0.0, 1.454, -1.799], [1.259, 3.634, -1.799], [0.0, 5.814, -1.799], [2.518, 1.454, -1.799], [3.777, 3.634, -1.799], [2.518, 5.814, -1.799], [5.036, 1.454, -1.799], [-1.259, 3.634, -0.257], [-2.518, 5.814, -0.257], [0.0, 1.454, -0.257], [1.259, 3.634, -0.257], [0.0, 5.814, -0.257], [2.518, 1.454, -0.257], [3.777, 3.634, -0.257], [2.518, 5.814, -0.257], [5.036, 1.454, -0.257], [0.0, 4.361, 0.257], [-1.259, 6.541, 0.257], [1.259, 2.18, 0.257], [2.518, 4.361, 0.257], [1.259, 6.541, 0.257], [3.777, 2.18, 0.257], [5.036, 4.361, 0.257], [0.0, 0.0, 0.257], [-1.259, 2.18, 0.257], [0.0, 4.361, 1.799], [-1.259, 6.541, 1.799], [1.259, 2.18, 1.799], [2.518, 4.361, 1.799], [1.259, 6.541, 1.799], [3.777, 2.18, 1.799], [5.036, 4.361, 1.799], [0.0, 0.0, 1.799], [-1.259, 2.18, 1.799], [1.259, 5.088, 2.313], [3.777, 0.727, 2.313], [2.518, 2.907, 2.313], [3.777, 5.088, 2.313], [6.294, 0.727, 2.313], [5.036, 2.907, 2.313], [-1.259, 5.088, 2.313], [1.259, 0.727, 2.313], [0.0, 2.907, 2.313], [1.263, 5.091, 3.853], [3.775, 0.726, 3.856], [2.52, 2.908, 3.854], [3.78, 5.089, 3.857], [6.296, 0.727, 3.854], [5.034, 2.902, 3.855], [-1.26, 5.085, 3.853], [1.261, 0.727, 3.856], [0.0, 2.907, 3.854], [0.001, 1.454, 4.366], [-2.514, 5.814, 4.367], [3.778, 3.635, 4.367], [5.036, 1.449, 4.367], [-1.259, 3.632, 4.366], [2.517, 1.456, 4.366], [2.52, 5.814, 4.368], [1.26, 3.637, 4.365], [-0.0, 5.81, 4.365], [-2.514, 5.812, 5.907], [3.774, 3.636, 5.906], [2.52, 1.456, 5.903], [-1.259, 3.635, 5.906], [-0.0, 1.456, 5.905], [5.038, 1.45, 5.903], [2.521, 5.816, 5.907], [1.26, 3.63, 5.906], [0.0, 5.812, 5.908], [3.78, 2.18, 6.414], [1.259, 6.542, 6.419], [2.517, 4.36, 6.415], [1.262, 2.178, 6.418], [-2.52, 4.355, 6.419], [-1.256, 6.547, 6.417], [0.004, 0.003, 6.419], [6.291, 2.181, 6.418], [0.002, 4.357, 6.413], [3.778, 2.181, 7.967], [5.034, -0.003, 7.969], [1.262, 2.182, 7.97], [2.517, 4.359, 7.968], [-1.253, 6.543, 7.967], [-2.517, 4.36, 7.97], [3.781, 6.542, 7.966], [-1.259, 2.182, 7.969], [0.0, 4.359, 7.967], [2.521, 2.907, 8.449], [1.263, 0.728, 8.444], [5.034, 2.907, 8.448], [3.779, 0.73, 8.45], [0.002, 2.904, 8.449], [1.258, 5.085, 8.448], [3.776, 5.088, 8.44], [-1.258, 5.089, 8.442], [6.296, 0.725, 8.437], [2.531, 2.908, 9.558], [5.022, 2.902, 9.557], [1.259, 0.732, 9.556], [3.788, 0.735, 9.559], [0.005, 2.891, 9.559], [1.267, 5.091, 9.56], [-1.261, 5.09, 9.553], [3.774, 5.078, 9.553], [6.3, 0.731, 9.55], [0.311, 4.523, 12.367], [4.09, 4.531, 12.395], [2.202, 1.253, 12.375], [5.986, 1.247, 12.394], [2.201, 3.445, 15.065], [-1.572, 3.443, 15.07], [4.092, 0.169, 15.065], [0.318, 0.173, 15.074], [0.319, 4.534, 17.936], [2.208, 1.264, 17.935], [4.096, 4.534, 17.936], [5.984, 1.263, 17.936], [-1.569, 3.446, 20.738], [0.319, 0.175, 20.737], [2.207, 3.446, 20.737], [4.096, 0.175, 20.738]]}, "structure_relaxed_in_r2scan": {"lattice_angstrom": [[7.553, 0.0, 0.0], [-3.777, 6.541, 0.0], [-1.315, -2.546, 40.891]], "species": ["Dy", "Dy", "Dy", "Dy", "Dy", "Dy", "Dy", "Dy", "H", "H", "H", "H", "H", "H", "H", "H", "H", "C", "C", "C", "C", "C", "C", "C", "C", "C", "C", "C", "C", "C", "C", "C", "C", "C", "C", "C", "C", "C", "C", "C", "C", "C", "C", "C", "C", "C", "C", "C", "C", "C", "C", "C", "C", "C", "C", "C", "C", "C", "C", "C", "C", "C", "C", "C", "C", "C", "C", "C", "C", "C", "C", "C", "C", "C", "C", "C", "C", "C", "C", "C", "C", "C", "C", "C", "C", "C", "C", "C", "C", "C", "C", "C", "C", "C", "C", "C", "C", "C", "C", "C", "C", "C", "C", "C", "C", "C", "C", "C", "C", "C", "C", "C", "C", "C", "C", "C", "C", "C", "C", "C", "C", "C", "C", "C", "C", "C", "C", "C", "C", "C", "C", "C", "C", "C", "C", "C", "C", "C", "C", "C", "C", "C", "C", "C", "C", "C", "C", "C", "C", "C", "C", "C", "C", "C", "C", "C", "C", "C", "C", "C", "C", "C", "C", "C", "C", "C", "C", "C", "C", "C", "C", "C", "C", "C", "C", "C", "C", "C", "C", "C", "C", "C", "C", "C", "C", "C", "C", "C", "C", "C", "C", "C", "C", "C", "C", "C", "C", "H", "H", "H", "H", "H", "H", "H", "H", "H", "Dy", "Dy", "Dy", "Dy", "Dy", "Dy", "Dy", "Dy", "Dy", "Dy", "Dy", "Dy", "Dy", "Dy", "Dy", "Dy"], "cartesian_positions_angstrom": [[1.618, 0.555, -17.432], [-0.269, 3.824, -17.432], [5.398, 0.555, -17.432], [3.509, 3.826, -17.429], [-0.27, 6.007, -14.774], [1.62, 2.734, -14.771], [3.51, 6.008, -14.77], [5.401, 2.733, -14.772], [5.038, 0.007, -11.613], [2.517, 0.003, -11.61], [3.785, 2.176, -11.613], [-1.25, 2.176, -11.614], [7.551, -0.0, -11.614], [2.499, 4.363, -11.612], [-0.003, 4.357, -11.612], [1.263, 2.177, -11.613], [-2.515, 4.366, -11.612], [5.035, -0.002, -10.507], [3.778, 2.18, -10.508], [2.521, -0.001, -10.505], [6.295, 2.18, -10.509], [2.524, 4.362, -10.507], [7.553, 0.0, -10.508], [0.001, 4.362, -10.506], [-2.516, 4.358, -10.507], [1.261, 2.181, -10.508], [0.001, 2.907, -10.021], [2.52, 2.908, -10.023], [6.294, 0.726, -10.023], [1.26, 0.726, -10.023], [3.778, 0.729, -10.022], [5.036, 2.906, -10.023], [3.782, 5.089, -10.02], [-1.26, 5.086, -10.022], [1.264, 5.085, -10.024], [2.523, 2.908, -8.476], [3.777, 0.729, -8.472], [0.0, 2.908, -8.472], [1.257, 0.722, -8.475], [6.296, 0.728, -8.474], [3.779, 5.088, -8.474], [-1.26, 5.087, -8.472], [1.261, 5.087, -8.474], [5.034, 2.907, -8.475], [-2.519, 5.814, -7.958], [5.038, 1.456, -7.958], [3.778, 3.636, -7.962], [2.521, 5.815, -7.962], [-0.001, 5.814, -7.961], [2.513, 1.454, -7.961], [0.002, 1.454, -7.957], [1.263, 3.631, -7.959], [-1.261, 3.632, -7.961], [-2.519, 5.813, -6.419], [0.001, 5.812, -6.417], [5.039, 1.456, -6.417], [2.518, 5.814, -6.419], [2.515, 1.451, -6.418], [3.778, 3.634, -6.421], [1.258, 3.631, -6.416], [0.003, 1.457, -6.417], [-1.255, 3.635, -6.42], [5.036, 0.002, -5.906], [3.775, 2.179, -5.909], [0.001, 4.36, -5.903], [1.26, 2.178, -5.904], [6.298, 2.182, -5.909], [-1.26, 6.538, -5.905], [-2.516, 4.36, -5.91], [2.519, 4.359, -5.905], [3.777, 6.544, -5.91], [5.037, 0.002, -4.364], [0.003, 4.36, -4.363], [3.775, 2.178, -4.365], [2.515, -0.001, -4.365], [2.516, 4.36, -4.363], [6.296, 2.182, -4.368], [5.036, 4.362, -4.37], [7.553, 0.002, -4.37], [1.261, 2.179, -4.368], [5.036, 2.91, -3.855], [3.777, 5.09, -3.856], [6.298, 0.728, -3.852], [0.004, 2.905, -3.852], [-1.258, 5.086, -3.853], [1.257, 0.728, -3.853], [2.515, 2.906, -3.851], [1.259, 5.09, -3.849], [3.774, 0.723, -3.852], [5.036, 2.907, -2.313], [3.777, 5.088, -2.313], [6.294, 0.727, -2.313], [0.0, 2.907, -2.313], [-1.259, 5.088, -2.313], [1.259, 0.727, -2.313], [2.518, 2.907, -2.313], [1.259, 5.088, -2.313], [3.777, 0.727, -2.313], [-1.259, 3.634, -1.799], [-2.518, 5.814, -1.799], [0.0, 1.454, -1.799], [1.259, 3.634, -1.799], [0.0, 5.814, -1.799], [2.518, 1.454, -1.799], [3.777, 3.634, -1.799], [2.518, 5.814, -1.799], [5.036, 1.454, -1.799], [-1.259, 3.634, -0.257], [-2.518, 5.814, -0.257], [0.0, 1.454, -0.257], [1.259, 3.634, -0.257], [0.0, 5.814, -0.257], [2.518, 1.454, -0.257], [3.777, 3.634, -0.257], [2.518, 5.814, -0.257], [5.036, 1.454, -0.257], [0.0, 4.361, 0.257], [-1.259, 6.541, 0.257], [1.259, 2.18, 0.257], [2.518, 4.361, 0.257], [1.259, 6.541, 0.257], [3.777, 2.18, 0.257], [5.036, 4.361, 0.257], [0.0, 0.0, 0.257], [-1.259, 2.18, 0.257], [0.0, 4.361, 1.799], [-1.259, 6.541, 1.799], [1.259, 2.18, 1.799], [2.518, 4.361, 1.799], [1.259, 6.541, 1.799], [3.777, 2.18, 1.799], [5.036, 4.361, 1.799], [0.0, 0.0, 1.799], [-1.259, 2.18, 1.799], [1.259, 5.088, 2.313], [3.777, 0.727, 2.313], [2.518, 2.907, 2.313], [3.777, 5.088, 2.313], [6.294, 0.727, 2.313], [5.036, 2.907, 2.313], [-1.259, 5.088, 2.313], [1.259, 0.727, 2.313], [0.0, 2.907, 2.313], [1.26, 5.086, 3.852], [3.779, 0.731, 3.852], [2.519, 2.903, 3.852], [3.774, 5.088, 3.852], [6.294, 0.725, 3.853], [5.038, 2.908, 3.852], [-1.26, 5.09, 3.853], [1.258, 0.724, 3.853], [-0.001, 2.903, 3.853], [-0.0, 1.451, 4.366], [-2.52, 5.812, 4.365], [3.776, 3.634, 4.366], [5.038, 1.456, 4.366], [-1.256, 3.637, 4.364], [2.516, 1.45, 4.366], [2.516, 5.813, 4.368], [1.259, 3.631, 4.365], [0.001, 5.816, 4.363], [-2.519, 5.811, 5.907], [3.777, 3.633, 5.908], [2.516, 1.454, 5.906], [-1.257, 3.633, 5.905], [0.001, 1.452, 5.908], [5.036, 1.454, 5.906], [2.515, 5.812, 5.908], [1.26, 3.633, 5.908], [0.001, 5.814, 5.907], [3.776, 2.178, 6.418], [1.257, 6.545, 6.419], [2.519, 4.358, 6.421], [1.26, 2.18, 6.421], [-2.517, 4.356, 6.423], [-1.259, 6.543, 6.417], [-0.002, -0.002, 6.422], [6.292, 2.18, 6.42], [0.001, 4.36, 6.415], [3.775, 2.178, 7.966], [5.032, -0.0, 7.966], [1.26, 2.179, 7.97], [2.519, 4.357, 7.968], [-1.261, 6.542, 7.965], [-2.518, 4.358, 7.971], [3.775, 6.538, 7.967], [-1.259, 2.181, 7.969], [0.005, 4.362, 7.966], [2.519, 2.904, 8.455], [1.257, 0.725, 8.454], [5.032, 2.904, 8.453], [3.773, 0.727, 8.453], [0.001, 2.907, 8.454], [1.263, 5.089, 8.456], [3.776, 5.085, 8.452], [-1.258, 5.088, 8.448], [6.292, 0.726, 8.448], [2.52, 2.912, 9.561], [5.028, 2.905, 9.558], [1.257, 0.727, 9.561], [3.781, 0.723, 9.559], [0.005, 2.901, 9.56], [1.26, 5.087, 9.562], [-1.256, 5.088, 9.554], [3.782, 5.084, 9.559], [6.295, 0.733, 9.555], [0.327, 4.534, 12.613], [4.105, 4.535, 12.612], [2.213, 1.259, 12.614], [5.995, 1.261, 12.613], [2.219, 3.441, 15.261], [-1.556, 3.442, 15.261], [4.107, 0.17, 15.262], [0.331, 0.17, 15.262], [0.311, 4.544, 17.984], [2.199, 1.274, 17.984], [4.088, 4.544, 17.984], [5.976, 1.274, 17.984], [-1.561, 3.446, 20.724], [0.327, 0.176, 20.724], [2.216, 3.446, 20.723], [4.104, 0.176, 20.723]]}}, {"contact_face": "(0001)", "contact_strains_percent": [5.9, 5.9], "area_angstrom2": 38.4, "formula": "C140H14Dy18", "electron_barrier_eV": 3.56, "hole_barrier_eV": 1.74, "interface_energy_J_per_m2": 0.02, "k_mesh": [6, 6, 1], "largest_force_eV_per_angstrom": 0.181, "relaxation_settled": true, "thickest_mixed_layer_angstrom": 0.0, "contact_atoms": 18, "contact_atoms_over_3.6_angstrom_from_the_semiconductors": 18, "structure_from_the_learned_potential": {"lattice_angstrom": [[-1.259, 6.541, 0.0], [-5.035, -4.361, 0.0], [-1.685, -4.369, 40.276]], "species": ["Dy", "Dy", "Dy", "Dy", "Dy", "Dy", "H", "H", "H", "H", "H", "H", "H", "C", "C", "C", "C", "C", "C", "C", "C", "C", "C", "C", "C", "C", "C", "C", "C", "C", "C", "C", "C", "C", "C", "C", "C", "C", "C", "C", "C", "C", "C", "C", "C", "C", "C", "C", "C", "C", "C", "C", "C", "C", "C", "C", "C", "C", "C", "C", "C", "C", "C", "C", "C", "C", "C", "C", "C", "C", "C", "C", "C", "C", "C", "C", "C", "C", "C", "C", "C", "C", "C", "C", "C", "C", "C", "C", "C", "C", "C", "C", "C", "C", "C", "C", "C", "C", "C", "C", "C", "C", "C", "C", "C", "C", "C", "C", "C", "C", "C", "C", "C", "C", "C", "C", "C", "C", "C", "C", "C", "C", "C", "C", "C", "C", "C", "C", "C", "C", "C", "C", "C", "C", "C", "C", "C", "C", "C", "C", "C", "C", "C", "C", "C", "C", "C", "C", "C", "C", "C", "C", "C", "H", "H", "H", "H", "H", "H", "H", "Dy", "Dy", "Dy", "Dy", "Dy", "Dy", "Dy", "Dy", "Dy", "Dy", "Dy", "Dy"], "cartesian_positions_angstrom": [[-3.366, -1.426, -16.953], [-2.089, 2.193, -16.954], [-5.861, 1.488, -16.955], [-2.512, 4.384, -14.327], [-5.03, -2.888, -14.269], [-3.771, 0.748, -14.273], [-2.507, -0.0, -11.608], [-3.776, 2.19, -11.617], [-2.513, 4.363, -11.597], [-3.772, -2.178, -11.611], [-5.039, -0.008, -11.613], [-1.252, 6.54, -11.612], [-1.26, 2.187, -11.613], [-2.515, 0.001, -10.494], [-3.774, 2.178, -10.503], [-3.776, -2.182, -10.497], [0.003, 0.001, -10.498], [-2.517, 4.361, -10.481], [-5.034, 0.0, -10.498], [-1.255, 2.182, -10.499], [-5.031, 2.905, -10.024], [-3.775, 0.726, -10.022], [-2.516, 2.902, -10.024], [-1.255, 0.729, -10.023], [-5.033, -1.453, -10.022], [-1.255, 5.09, -10.021], [-2.521, -1.452, -10.019], [-2.513, 2.901, -8.479], [-5.031, 2.906, -8.478], [-5.036, -1.457, -8.476], [-1.256, 5.087, -8.476], [-1.251, 0.726, -8.477], [-2.513, -1.458, -8.474], [-3.774, 0.722, -8.476], [-1.256, -0.728, -7.962], [-2.514, 1.447, -7.965], [-1.258, 3.633, -7.965], [-3.775, -0.732, -7.967], [-5.03, -2.909, -7.965], [-3.77, 3.63, -7.964], [-5.031, 1.452, -7.968], [-1.256, -0.725, -6.418], [-2.518, 1.45, -6.421], [-1.255, 3.633, -6.422], [-3.776, -0.728, -6.422], [-3.772, 3.635, -6.421], [-5.033, -2.906, -6.422], [-5.03, 1.453, -6.424], [-3.774, 2.182, -5.91], [-1.253, 6.541, -5.909], [-2.516, -0.002, -5.906], [-3.772, -2.182, -5.905], [-5.034, 0.001, -5.908], [-2.514, 4.361, -5.906], [-1.26, 2.179, -5.907], [-3.778, 2.182, -4.369], [-5.035, 0.001, -4.369], [-3.776, -2.179, -4.364], [-2.517, 0.0, -4.367], [-2.515, 4.361, -4.365], [-5.035, -4.36, -4.368], [-1.26, 2.181, -4.368], [-5.038, -1.454, -3.857], [-1.257, 5.088, -3.855], [-3.776, 0.726, -3.855], [-5.037, 2.909, -3.853], [-1.259, 0.73, -3.856], [-2.516, 2.907, -3.855], [-2.515, -1.454, -3.857], [-5.036, -1.454, -2.313], [-1.259, 5.088, -2.313], [-3.777, 0.727, -2.313], [-5.036, 2.907, -2.313], [-1.259, 0.727, -2.313], [-2.518, 2.907, -2.313], [-2.518, -1.454, -2.313], [-3.777, -0.727, -1.799], [-5.036, 1.454, -1.799], [-2.518, 1.454, -1.799], [-3.777, 3.634, -1.799], [-5.036, -2.907, -1.799], [-1.259, 3.634, -1.799], [-1.259, -0.727, -1.799], [-3.777, -0.727, -0.257], [-5.036, 1.454, -0.257], [-2.518, 1.454, -0.257], [-3.777, 3.634, -0.257], [-5.036, -2.907, -0.257], [-1.259, 3.634, -0.257], [-1.259, -0.727, -0.257], [-2.518, 0.0, 0.257], [-3.777, 2.18, 0.257], [-1.259, 2.18, 0.257], [-2.518, 4.361, 0.257], [-3.777, -2.18, 0.257], [-5.036, 0.0, 0.257], [-1.259, 6.541, 0.257], [-2.518, 0.0, 1.799], [-3.777, 2.18, 1.799], [-1.259, 2.18, 1.799], [-2.518, 4.361, 1.799], [-3.777, -2.18, 1.799], [-5.036, 0.0, 1.799], [-1.259, 6.541, 1.799], [-1.259, 0.727, 2.313], [-2.518, 2.907, 2.313], [-5.036, -1.454, 2.313], [-1.259, 5.088, 2.313], [-2.518, -1.454, 2.313], [-3.777, 0.727, 2.313], [-5.036, 2.907, 2.313], [-1.264, 0.731, 3.855], [-2.525, 2.909, 3.856], [-5.041, -1.45, 3.857], [-1.265, 5.091, 3.856], [-2.525, -1.449, 3.856], [-3.784, 0.731, 3.855], [-5.041, 2.91, 3.855], [-2.524, 1.455, 4.368], [-5.04, -2.904, 4.368], [-3.783, -0.723, 4.37], [-1.265, 3.637, 4.367], [-5.043, 1.457, 4.368], [-3.784, 3.638, 4.369], [-1.264, -0.724, 4.369], [-5.038, -2.9, 5.91], [-5.039, 1.459, 5.91], [-2.523, 1.456, 5.909], [-1.262, -0.723, 5.91], [-3.781, -0.724, 5.911], [-1.263, 3.638, 5.909], [-3.779, 3.638, 5.91], [-6.298, 2.187, 6.421], [-3.779, 2.184, 6.422], [-5.04, 0.004, 6.421], [-2.52, 4.364, 6.422], [-1.264, 2.184, 6.421], [-3.777, -2.178, 6.421], [-2.521, 0.003, 6.422], [-3.786, 2.187, 7.974], [-6.302, 2.191, 7.972], [-2.526, 4.366, 7.973], [-5.04, 0.008, 7.974], [-1.268, 2.185, 7.974], [-2.526, 0.006, 7.973], [-3.786, -2.172, 7.974], [-1.266, 5.097, 8.44], [-2.526, 2.91, 8.449], [-3.782, 0.735, 8.451], [-5.046, -1.446, 8.451], [-5.044, 2.915, 8.446], [-1.268, 0.732, 8.448], [-2.526, -1.447, 8.449], [-1.267, 5.091, 9.555], [-2.522, 2.918, 9.562], [-3.786, 0.731, 9.563], [-5.056, -1.438, 9.564], [-5.039, 2.901, 9.559], [-1.256, 0.733, 9.559], [-2.524, -1.436, 9.562], [-3.776, -2.176, 12.189], [-2.514, 1.459, 12.188], [-1.262, 5.089, 12.26], [-4.182, 0.004, 14.879], [-2.955, 3.631, 14.882], [-0.427, 0.752, 14.88], [-1.259, 5.098, 17.708], [-2.519, 1.464, 17.718], [-3.779, -2.167, 17.717], [-2.94, 3.651, 20.487], [-4.201, 0.017, 20.495], [-0.422, 0.741, 20.488]]}, "structure_relaxed_in_r2scan": {"lattice_angstrom": [[-1.259, 6.541, 0.0], [-5.035, -4.361, 0.0], [-1.748, -4.379, 40.802]], "species": ["Dy", "Dy", "Dy", "Dy", "Dy", "Dy", "H", "H", "H", "H", "H", "H", "H", "C", "C", "C", "C", "C", "C", "C", "C", "C", "C", "C", "C", "C", "C", "C", "C", "C", "C", "C", "C", "C", "C", "C", "C", "C", "C", "C", "C", "C", "C", "C", "C", "C", "C", "C", "C", "C", "C", "C", "C", "C", "C", "C", "C", "C", "C", "C", "C", "C", "C", "C", "C", "C", "C", "C", "C", "C", "C", "C", "C", "C", "C", "C", "C", "C", "C", "C", "C", "C", "C", "C", "C", "C", "C", "C", "C", "C", "C", "C", "C", "C", "C", "C", "C", "C", "C", "C", "C", "C", "C", "C", "C", "C", "C", "C", "C", "C", "C", "C", "C", "C", "C", "C", "C", "C", "C", "C", "C", "C", "C", "C", "C", "C", "C", "C", "C", "C", "C", "C", "C", "C", "C", "C", "C", "C", "C", "C", "C", "C", "C", "C", "C", "C", "C", "C", "C", "C", "C", "C", "C", "H", "H", "H", "H", "H", "H", "H", "Dy", "Dy", "Dy", "Dy", "Dy", "Dy", "Dy", "Dy", "Dy", "Dy", "Dy", "Dy"], "cartesian_positions_angstrom": [[-3.307, -1.424, -17.405], [-2.049, 2.21, -17.405], [-5.825, 1.484, -17.404], [-2.532, 4.412, -14.776], [-5.05, -2.855, -14.775], [-3.79, 0.778, -14.776], [-2.516, -0.005, -11.613], [-3.774, 2.187, -11.615], [-2.52, 4.36, -11.613], [-3.772, -2.178, -11.614], [-5.042, 0.001, -11.612], [-1.258, 6.537, -11.613], [-1.26, 2.185, -11.611], [-2.517, 0.002, -10.506], [-3.778, 2.182, -10.508], [-3.775, -2.179, -10.507], [-0.001, 0.0, -10.506], [-2.518, 4.361, -10.504], [-5.037, 0.002, -10.505], [-1.259, 2.183, -10.504], [-5.036, 2.908, -10.024], [-3.777, 0.728, -10.026], [-2.52, 2.908, -10.023], [-1.258, 0.728, -10.024], [-5.034, -1.453, -10.024], [-1.26, 5.088, -10.022], [-2.516, -1.451, -10.023], [-2.518, 2.908, -8.474], [-5.037, 2.908, -8.475], [-5.036, -1.453, -8.475], [-1.257, 5.088, -8.473], [-1.261, 0.73, -8.476], [-2.517, -1.452, -8.473], [-3.777, 0.726, -8.478], [-1.258, -0.724, -7.963], [-2.52, 1.453, -7.963], [-1.259, 3.634, -7.96], [-3.777, -0.726, -7.962], [-5.037, -2.907, -7.965], [-3.778, 3.634, -7.962], [-5.033, 1.454, -7.962], [-1.259, -0.727, -6.42], [-2.516, 1.453, -6.42], [-1.259, 3.635, -6.418], [-3.776, -0.729, -6.419], [-3.776, 3.634, -6.42], [-5.036, -2.908, -6.422], [-5.036, 1.453, -6.419], [-3.775, 2.18, -5.906], [-1.26, 6.541, -5.905], [-2.517, -0.001, -5.905], [-3.776, -2.183, -5.905], [-5.034, -0.002, -5.905], [-2.518, 4.361, -5.909], [-1.258, 2.181, -5.904], [-3.776, 2.18, -4.363], [-5.034, -0.001, -4.363], [-3.775, -2.182, -4.364], [-2.517, 0.001, -4.363], [-2.516, 4.361, -4.368], [-5.036, -4.361, -4.364], [-1.258, 2.181, -4.363], [-5.033, -1.455, -3.852], [-1.258, 5.086, -3.853], [-3.776, 0.726, -3.851], [-5.034, 2.906, -3.852], [-1.258, 0.728, -3.852], [-2.517, 2.909, -3.853], [-2.515, -1.454, -3.854], [-5.036, -1.454, -2.313], [-1.259, 5.088, -2.313], [-3.777, 0.727, -2.313], [-5.036, 2.907, -2.313], [-1.259, 0.727, -2.313], [-2.518, 2.907, -2.313], [-2.518, -1.454, -2.313], [-3.777, -0.727, -1.799], [-5.036, 1.454, -1.799], [-2.518, 1.454, -1.799], [-3.777, 3.634, -1.799], [-5.036, -2.907, -1.799], [-1.259, 3.634, -1.799], [-1.259, -0.727, -1.799], [-3.777, -0.727, -0.257], [-5.036, 1.454, -0.257], [-2.518, 1.454, -0.257], [-3.777, 3.634, -0.257], [-5.036, -2.907, -0.257], [-1.259, 3.634, -0.257], [-1.259, -0.727, -0.257], [-2.518, 0.0, 0.257], [-3.777, 2.18, 0.257], [-1.259, 2.18, 0.257], [-2.518, 4.361, 0.257], [-3.777, -2.18, 0.257], [-5.036, 0.0, 0.257], [-1.259, 6.541, 0.257], [-2.518, 0.0, 1.799], [-3.777, 2.18, 1.799], [-1.259, 2.18, 1.799], [-2.518, 4.361, 1.799], [-3.777, -2.18, 1.799], [-5.036, 0.0, 1.799], [-1.259, 6.541, 1.799], [-1.259, 0.727, 2.313], [-2.518, 2.907, 2.313], [-5.036, -1.454, 2.313], [-1.259, 5.088, 2.313], [-2.518, -1.454, 2.313], [-3.777, 0.727, 2.313], [-5.036, 2.907, 2.313], [-1.258, 0.727, 3.852], [-2.516, 2.911, 3.852], [-5.035, -1.451, 3.854], [-1.258, 5.089, 3.852], [-2.517, -1.45, 3.853], [-3.779, 0.73, 3.852], [-5.035, 2.911, 3.853], [-2.517, 1.456, 4.371], [-5.035, -2.904, 4.368], [-3.775, -0.724, 4.368], [-1.257, 3.637, 4.369], [-5.037, 1.458, 4.368], [-3.776, 3.637, 4.368], [-1.257, -0.725, 4.368], [-5.034, -2.9, 5.909], [-5.034, 1.461, 5.909], [-2.517, 1.46, 5.913], [-1.258, -0.72, 5.91], [-3.776, -0.721, 5.91], [-1.257, 3.641, 5.91], [-3.776, 3.641, 5.91], [-6.292, 2.188, 6.424], [-3.774, 2.187, 6.422], [-5.033, 0.007, 6.424], [-2.518, 4.366, 6.424], [-1.258, 2.186, 6.422], [-3.775, -2.174, 6.424], [-2.518, 0.007, 6.424], [-3.776, 2.186, 7.972], [-6.292, 2.184, 7.972], [-2.518, 4.368, 7.972], [-5.036, 0.003, 7.972], [-1.257, 2.186, 7.972], [-2.515, 0.004, 7.973], [-3.775, -2.176, 7.973], [-1.258, 5.092, 8.456], [-2.516, 2.912, 8.452], [-3.776, 0.732, 8.451], [-5.033, -1.45, 8.454], [-5.033, 2.912, 8.455], [-1.257, 0.732, 8.455], [-2.517, -1.449, 8.455], [-1.254, 5.093, 9.561], [-2.515, 2.904, 9.558], [-3.768, 0.736, 9.556], [-5.027, -1.445, 9.559], [-5.04, 2.911, 9.56], [-1.266, 0.736, 9.561], [-2.51, -1.456, 9.56], [-3.713, -2.196, 12.652], [-2.453, 1.435, 12.65], [-1.194, 5.071, 12.654], [-4.195, 0.004, 15.276], [-2.937, 3.638, 15.275], [-0.419, 0.732, 15.276], [-1.242, 5.086, 17.96], [-2.501, 1.452, 17.962], [-3.76, -2.181, 17.962], [-2.974, 3.652, 20.704], [-4.233, 0.018, 20.704], [-0.456, 0.744, 20.704]]}}], "notes_on_the_results": {"notes": ["a thin film of so reactive a metal may not keep the strain whose energy is taken out of the interface energy, and that strain energy is worth about 0.2 J/m², or 17% of a typical 1 J/m²", "the bulk lattices, and any relaxation that isn't's, with its printed forces, are from older builds, which hold a lanthanide's 4f shell in the core by other PAW files: pslibrary's, with an added f projector"]}, "run_times": ["structure search with the learned potential PET-MAD, 2 runs (172 to 222 atoms): 1,308 to 1,640 s each on 16 vCPUs (AMD EPYC).", "r²SCAN relaxation in our DFT code, 2 runs (172 to 222 atoms): 133 to 176 s each on 16 vCPUs (AMD EPYC).", "r²SCAN single point of a contact's cell in our DFT code, 2 runs (172 to 222 atoms): 73 to 305 s each on 16 vCPUs (AMD EPYC, Intel Xeon).", "r²SCAN single point of the bulk semiconductor in our DFT code (2 atoms): 8 s on 16 vCPUs (Intel Xeon).", "r²SCAN single points of the bulk references in our DFT code, 2 runs (2 atoms): 3 to 8 s each on 8 vCPUs (AMD EPYC, Intel Xeon).", "r²SCAN single points of the bulk references in our DFT code (2 atoms): 4 s on 16 vCPUs (AMD EPYC).", "r²SCAN relaxation of the bulk contact, strained and unstrained, in our DFT code, 2 runs (2 atoms): 11 s each on 4 vCPUs (AMD EPYC)."]}